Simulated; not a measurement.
{"formula": "Y2Ni15Ga2", "space_group": "R-3m", "property": "relaxed structure and formation energy", "method": {"name": "r²SCAN", "program": "dft", "known_error": "On magnetic metals in our tests, it missed measured formation enthalpies by 0.08 eV per atom and volumes by 2% on average. Its competing phases and elements may have used any of our builds. Put on one zero, their energies agreed within 0.13 meV per atom in nine of ten, but about one magnetic run in fifty ended in another state."}, "notes": ["A learned potential took the relaxation's first steps, and DFT finished it. No distortion of lower symmetry was looked for, except any that an order of spins or orbitals brings, so the crystal may be unstable against one.", "The hull is built from a list of measured and predicted phases of these elements, in the same method. Most of those were relaxed by a learned potential and then loosely by DFT, which in a few left the potential's cell as it was.", "In our tests the cohesive energies of 22 transition metals missed by 0.4 eV per atom on average, and a compound carries its elements' errors in proportion.", "The states at the Fermi level are averaged over about 0.1 eV.", "A label such as Ni1 counts that element's sites, in the structure's order.", "The formation energy is relative to hcp Y (ferromagnetic in r²SCAN, unlike the real metal; the moments lower that metal by about 40 meV per Y atom), ferromagnetic fcc Ni and α-Ga.", "Our list of phases has no other structure of this formula, so none was compared.", "r²SCAN can give a metal moments that are too large, or that the real one lacks, and can choose the wrong order."], "structure": {"cell": {"a": 8.261, "c": 12.124}, "sites": [["Y", "6c", 0, 0, 0.3493], ["Ni", "9d", 0.5, 0, 0.5], ["Ni", "18f", 0.2966, 0, 0], ["Ni", "18h", 0.1658, 0.8342, 0.1785], ["Ga", "6c", 0, 0, 0.1034]], "relaxed_in": "r²SCAN", "before_relaxation": {"source": "a calculated one from the Alexandria database", "space_group": "R-3m", "cell": {"a": 8.333, "c": 12.272}, "sites": [["Y", "6c", 0, 0, 0.3489], ["Ni", "9d", 0.5, 0, 0.5], ["Ni", "18f", 0.2974, 0, 0], ["Ni", "18h", 0.1659, 0.8341, 0.1791], ["Ga", "6c", 0, 0, 0.1033]]}}, "values": {"formation_energy_eV_per_atom": -0.237, "energy_above_hull_meV_per_atom": 64, "cohesive_energy_eV_per_atom": 4.64, "band_gap_eV": 0.0, "states_at_fermi_level_per_eV_per_atom": 0.85, "unenhanced_sommerfeld_coefficient_mJ_per_K2_per_mol_of_atoms": 2.01, "density_g_per_cm3": 8.33, "volume_Å3_per_atom": 12.57, "magnetic_order": "ferromagnetic", "kind_of_order_is_decided_in_this_method": true, "net_moment_μB_per_formula_unit": 6.16, "dimensions_of_bonding": 3, "is_polar": false, "nearest_neighbours_Å": {"Ni–Ni": 2.38, "Ni–Ga": 2.51, "Y–Ni": 2.92}, "neighbours": {"Y": "18 Ni at 2.92 to 3.25 Å, 1 Ga at 2.98 Å and 1 Y at 3.65 Å", "Ni1": "8 Ni at 2.38 Å, 2 Ga at 2.51 Å and 2 Y at 3.25 Å [icosahedron]", "Ni2": "8 Ni at 2.38 to 2.52 Å, 2 Ga at 2.75 Å and 2 Y at 2.92 Å", "Ni3": "8 Ni at 2.38 to 2.52 Å, 1 Ga at 2.54 Å and 3 Y (1 at 2.93, 1 at 3.10 and 1 at 3.15 Å) [distorted icosahedron]", "Ga": "12 Ni (3 at 2.51, 3 at 2.54 and 6 at 2.75 Å), 1 Ga at 2.51 Å and 1 Y at 2.98 Å"}, "lowest_mixture_of_other_formulas": [{"formula": "YNi5", "space_group": "P6/mmm", "share_of_atoms": 0.553, "formation_energy_eV_per_atom": -0.292, "structure_is_from": "the Materials Project"}, {"formula": "Ni3Ga", "space_group": "Pm-3m", "share_of_atoms": 0.368, "formation_energy_eV_per_atom": -0.278, "structure_is_from": "the Materials Project"}, {"formula": "YNi4Ga", "space_group": "Cmmm", "share_of_atoms": 0.079, "formation_energy_eV_per_atom": -0.466, "structure_is_by_analogy": true}], "energy_above_that_mixture_meV_per_atom": 64}, "run_times": {"relaxation_and_ground_state": ["The learned potential PET-OMat, first guess at the structure, which DFT may not use (19 atoms): 13 s on 4 vCPUs (AMD EPYC).", "r²SCAN single point, 2 runs (19 atoms): 15 s (200 k-points, light settings) and 41 s (50 k-points, spin-polarised) on 4 vCPUs (Intel Xeon).", "r²SCAN single point, 10 runs (spin-polarised): from 18 s (19 atoms, 200 k-points, light settings) to 9.3 min (38 atoms, 200 k-points) on 16 vCPUs (Intel Xeon), summing to 18 min.", "r²SCAN relaxation (19 atoms, 175 k-points, spin-polarised, 5 steps): 24 s on 16 vCPUs (Intel Xeon).", "r²SCAN single point (38 atoms, 100 k-points, spin-polarised, light settings): 13 min on 32 vCPUs (Intel Xeon).", "r²SCAN single point, 2 runs (38 atoms, 100 k-points, spin-polarised, light settings): 1.9 to 4.0 min each on 16 vCPUs (Intel Xeon).", "r²SCAN relaxation, with its SCF unconverged, 2 runs (38 atoms, 108 k-points, spin-polarised, 4 steps): 71 min to 3.7 h each on 16 vCPUs (Intel Xeon).", "r²SCAN relaxation, with its SCF unconverged (38 atoms, 108 k-points, spin-polarised, 4 steps): 2.3 h on 32 vCPUs (Intel Xeon).", "r²SCAN single point with band energies (19 atoms, 400 k-points, bands at 110 k-points, spin-polarised): 92 s on 16 vCPUs (Intel Xeon).", "Together these used 165 vCPU-hours."]}}